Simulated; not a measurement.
{"formula": "C18H18N2O", "space_group": "P2_1", "property": "orbital make-up of the electronic states", "method": {"name": "r²SCAN+rVV10, with Löwdin's projections of the states", "program": "our DFT code", "known_error": "In our tests on 61 crystals, our DFT code and VASP agreed within 0.05 eV on a centre and 1 point on a share nine times in ten, but another choice of orbitals often changes a share by 10 to 60% of itself, and typically moves a centre by 0.1 eV, or by 0.3 for an early metal's d and 0.7 for a metal's p."}, "notes": ["Our DFT code projects the states on free atoms' orbitals, made orthogonal by Löwdin's method, and our own script averages over energy, so counts and shares are approximate.", "A shell's centre is the mean energy of the middle 80% of its filled states, over all its element's atoms, and its marks are the means around their 10% and 90% points. Its count includes its share of the bonds, so a formally empty shell has one too.", "What a shell has below the lowest energy that is counted, as in the 2s bands of N, O and F, is left out, so its count can be short.", "Energies are from the valence-band top, and states are counted down to −12 eV. A shell may have gaps between its marks, so its centre is a mean and needn't be a level. Weight in a distant band can pull a mark far out, and the centre too.", "The shares of the highest filled and the lowest empty state are means over any states that are degenerate with them. Those within 0.3 eV can differ, since a flatter band nearby can outweigh that state.", "The rest of the states lies in shells that aren't named, such as most elements' outer s, or in no orbital, as between the atoms.", "The remaining notes are on the crystal's structure and ground state.", "In a crystal of molecules, the gap in r²SCAN+rVV10 was typically 35 to 45% narrower than by G₀W₀ in our tests."], "values": {"filled_shells": {"C 2p": {"electrons_per_atom": 2.8, "centre_eV": -5.09, "lower_mark_eV": -9.1, "upper_mark_eV": -1.3}, "H 1s": {"electrons_per_atom": 0.7, "centre_eV": -5.7, "lower_mark_eV": -9.7, "upper_mark_eV": -3.1}, "O 2p": {"electrons_per_atom": 4.6, "centre_eV": -4.36, "lower_mark_eV": -7.4, "upper_mark_eV": -0.9}, "N 2p": {"electrons_per_atom": 3.5, "centre_eV": -5.12, "lower_mark_eV": -9.9, "upper_mark_eV": -0.5}}, "shares_within_0.3_eV_of_the_valence_band_top_percent": {"C 2p": 68, "N 2p": 18, "O 2p": 7, "H 1s": 4, "the rest": 3}, "shares_within_0.3_eV_of_the_conduction_band_bottom_percent": {"C 2p": 63, "O 2p": 23, "H 1s": 7, "the rest": 7}, "shares_of_the_highest_filled_state_percent": {"C 2p": 80, "N 2p": 14, "H 1s": 4, "O 2p": 1, "the rest": 2}, "shares_of_the_lowest_empty_state_percent": {"C 2p": 59, "O 2p": 22, "H 1s": 10, "the rest": 9}}, "structure": {"cell": {"a": 9.69, "b": 7.256, "c": 10.452, "beta": 108.19}, "sites": [["C", "2a", 0.0058, -0.001, 0.3188], ["C", "2a", 0.0107, 0.6796, 0.6063], ["C", "2a", 0.0164, 0.8781, 0.7917], ["C", "2a", 0.0295, 0.2086, 0.1437], ["C", "2a", 0.0479, 0.537, 0.8342], ["C", "2a", 0.1124, 0.5, 0.2838], ["C", "2a", 0.1321, 0.2647, 0.4624], ["C", "2a", 0.1897, 0.4131, 0.4163], ["C", "2a", 0.2068, 0.5863, 0.8748], ["C", "2a", 0.2373, 0.7251, 0.779], ["C", "2a", 0.3056, 0.5159, 0.9823], ["C", "2a", 0.3254, 0.4534, 0.5166], ["C", "2a", 0.3435, 0.3204, 0.6209], ["C", "2a", 0.3564, 0.8623, 0.8438], ["C", "2a", 0.4312, 0.5899, 0.5306], ["C", "2a", 0.4339, 0.9603, 0.2517], ["C", "2a", 0.4628, 0.3236, 0.7372], ["C", "2a", 0.4495, 0.0918, 0.3538], ["H", "2a", 0.0263, 0.4226, 0.8928], ["H", "2a", 0.0596, 0.3885, 0.6596], ["H", "2a", 0.0674, 0.6482, 0.5334], ["H", "2a", 0.0888, 0.9579, 0.8751], ["H", "2a", 0.0722, 0.6378, 0.2963], ["H", "2a", 0.1193, 0.9548, 0.3504], ["H", "2a", 0.1838, 0.5166, 0.2215], ["H", "2a", 0.2039, 0.095, 0.635], ["H", "2a", 0.2766, 0.4143, 0.0453], ["H", "2a", 0.2718, 0.6488, 0.7037], ["H", "2a", 0.3238, 0.96, 0.9088], ["H", "2a", 0.3396, 0.9667, 0.1624], ["H", "2a", 0.3872, 0.9374, 0.7665], ["H", "2a", 0.3671, 0.1973, 0.3414], ["H", "2a", 0.4186, 0.5544, 1.0062], ["H", "2a", 0.4196, 0.6936, 0.4531], ["H", "2a", 0.4531, 0.7904, 0.9048], ["H", "2a", 0.4748, 0.2242, 0.8171], ["O", "2a", 0.1154, 0.2126, 0.0804], ["N", "2a", 0.0996, 0.8177, 0.7018], ["N", "2a", 0.2244, 0.205, 0.5836]], "relaxed_in": "r²SCAN+rVV10", "starting_structure": "a measured one from the Crystallography Open Database"}, "ground_state": {"method": "r²SCAN+rVV10", "program": "our DFT code", "energy_above_hull_meV_per_atom": 181, "magnetic_order": "none"}, "notes_on_the_results": {"notes": ["The remaining notes are on the crystal's structure and ground state.", "Its volume ends 6% smaller than in the measured structure from which it began. The calculation leaves out thermal and zero-point expansion."]}, "run_times": {"this_property": ["Our DFT code, r²SCAN+rVV10 single point with density of states (78 atoms, 36 k-points, 288-point k-mesh for the density of states): 12 min on 16 vCPUs (Intel Xeon)."]}}